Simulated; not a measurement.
{"material": "amorphous Sr₀.₈Ti₀.₂O₁.₂ on GaN", "family": "amorphous insulators on GaN and silicon carbide", "design": {"channel": "GaN", "host": "Sr", "guest": "Ti", "share": 0.2, "nitrogen": 0}, "what": "one cell of amorphous Sr₀.₈Ti₀.₂O₁.₂", "formula": "Sr36Ti9O54", "method": "Quenched from the melt with the learned potential PET-MAD, which also gave the vibrations, and relaxed with its cell in r²SCAN (our DFT code). The gap with vibrations is from one snapshot, so its difference from the gap at rest is noisy. A gap is at Γ. It passes over one filled level for every 20 anions, and up to as many empty ones that are spread over fewer than ten atoms. The optical permittivity is from r²SCAN in VASP.", "check_against_measurements": {"summary": "Barriers for holes were compared with 18 photoemission values from three groups, mostly of simple oxides on GaN. A change of insulator within one group's values was 0.63 eV off, against 1.03 eV for predicting no change, but among the metal oxides alone it was hardly better than predicting no change. Barriers for electrons failed the same check (1.6 eV off, no better than no change), and oxynitrides, the interface's own dipole and the other properties are unchecked.", "properties": {"barrier for holes": {"bar": "missed, with an error in a change of 0.63 eV, where 0.5 was allowed and predicting no change gives 1.03", "least_change_taken_as_resolved": "0.65 eV"}}, "failed": {"barrier for electrons": "an error in a change of 1.63 eV, against a bar of 0.50 and 1.60 for predicting no change"}}, "known_limit": "Against 12 measured cases on GaN and SiC, ten of this method's conduction edges were within about 0.8 eV, as often high as low. MgO's was about 3 eV too low, and that of an oxide of Al and Ti 1.5 eV too high. So a change in the barrier for electrons between insulators was no better than predicting none.", "caveats": ["By our own rule, a cell is partly crystallised if its cations' strongest Bragg peak is over half a perfect crystal's. Glassy ones have 0.15 to 0.4 of it, and some lie between.", "The hybrid's gaps of these glasses can miss those of real films by about 2 eV either way. Silica's is 9.9 eV against a measured 8.9 (Afanas'ev and Stesmans, 2000), and MgO's barriers on GaN are 2.3 eV for holes and 0.1 for electrons, against a measured 1.2 and 2.8 (Supardan and colleagues, 2019)."], "quench_ps": 13.8, "partly_crystallised": false, "density_g_cm3": 4.21, "optical_permittivity_zz": 3.372, "gap_ev": {"r2scan": 3.054, "hse06": 3.97, "dielectric_dependent_pbe0": 5.088, "dielectric_dependent_pbe0_with_vibrations": 4.896}, "cations": {"Sr": {"anions_around": 5.694, "median_bond_angstrom": 2.546}, "Ti": {"anions_around": 4.333, "median_bond_angstrom": 1.819}}, "largest_force_left_ev_angstrom": 0.063, "structure_from_learned_potential": {"lattice_angstrom": [[12.096, 0.0, 0.0], [0.0, 12.096, 0.0], [0.0, 0.0, 12.096]], "sites_fractional": [["Sr", 0.0744, 0.2713, 0.7219], ["Sr", 0.1031, 0.5068, 0.9128], ["O", 0.3848, 0.9542, 0.2927], ["Sr", 0.8281, 0.5655, 0.9603], ["Sr", 0.0758, 0.1837, 0.4059], ["O", 0.6609, 0.7423, 0.6236], ["Sr", 0.8784, 0.2507, 0.1858], ["Sr", 0.2119, 0.1098, 0.0694], ["O", 0.5147, 0.4029, 0.0654], ["O", 0.5975, 0.8555, 0.9565], ["Sr", 0.5892, 0.2132, 0.0501], ["O", 0.3433, 0.4971, 0.2133], ["Ti", 0.0219, 0.0476, 0.8822], ["Sr", 0.487, 0.945, 0.1157], ["O", 0.5089, 0.8923, 0.525], ["O", 0.1839, 0.9073, 0.1424], ["O", 0.987, 0.0127, 0.023], ["Sr", 0.5507, 0.4728, 0.8669], ["O", 0.5629, 0.3801, 0.457], ["O", 0.2224, 0.8519, 0.5816], ["Sr", 0.0473, 0.916, 0.5118], ["Sr", 0.47, 0.7704, 0.3527], ["Ti", 0.6488, 0.8867, 0.5865], ["O", 0.8995, 0.1016, 0.8153], ["O", 0.9162, 0.8059, 0.2841], ["O", 0.4389, 0.2894, 0.2653], ["O", 0.0545, 0.5893, 0.4408], ["O", 0.1886, 0.3592, 0.3852], ["Sr", 0.3592, 0.2404, 0.8626], ["O", 0.2227, 0.4794, 0.5657], ["Sr", 0.9001, 0.5142, 0.6835], ["O", 0.7547, 0.2452, 0.625], ["Sr", 0.6203, 0.5343, 0.1831], ["O", 0.5532, 0.7308, 0.1652], ["Sr", 0.2241, 0.6759, 0.4909], ["Sr", 0.7122, 0.0505, 0.3416], ["Sr", 0.8441, 0.7238, 0.4696], ["Sr", 0.3673, 0.446, 0.4228], ["O", 0.1553, 0.9931, 0.3612], ["Sr", 0.758, 0.7887, 0.1529], ["O", 0.3451, 0.8618, 0.8041], ["O", 0.7983, 0.5823, 0.161], ["Sr", 0.5011, 0.9983, 0.8255], ["Sr", 0.848, 0.0774, 0.6211], ["Sr", 0.432, 0.7472, 0.6511], ["Sr", 0.9906, 0.9886, 0.2264], ["O", 0.2331, 0.3937, 0.7933], ["O", 0.9771, 0.3995, 0.3302], ["O", 0.1967, 0.6952, 0.9332], ["O", 0.5648, 0.2612, 0.8493], ["O", 0.7773, 0.2112, 0.0209], ["O", 0.4288, 0.6314, 0.4843], ["O", 0.7237, 0.5013, 0.7787], ["O", 0.8934, 0.1216, 0.3559], ["O", 0.443, 0.4385, 0.6812], ["O", 0.0645, 0.9146, 0.8282], ["Sr", 0.1372, 0.3766, 0.1931], ["Sr", 0.7867, 0.285, 0.8309], ["O", 0.9674, 0.644, 0.837], ["O", 0.6797, 0.9899, 0.1585], ["Sr", 0.2531, 0.6628, 0.1358], ["O", 0.678, 0.9644, 0.7126], ["O", 0.2865, 0.3111, 0.0617], ["O", 0.5471, 0.1454, 0.4395], ["Ti", 0.0727, 0.4391, 0.4489], ["Ti", 0.3926, 0.3748, 0.1446], ["Ti", 0.2991, 0.4849, 0.6939], ["O", 0.9611, 0.39, 0.8334], ["Ti", 0.3324, 0.7381, 0.8857], ["Ti", 0.5603, 0.2692, 0.3583], ["O", 0.7563, 0.921, 0.4902], ["O", 0.3869, 0.7714, 0.0257], ["O", 0.2827, 0.6327, 0.7321], ["O", 0.6348, 0.6081, 0.9953], ["O", 0.3936, 0.1118, 0.6872], ["O", 0.149, 0.1339, 0.8713], ["O", 0.688, 0.2668, 0.2825], ["Sr", 0.8117, 0.3465, 0.4591], ["Sr", 0.618, 0.5409, 0.5911], ["O", 0.7897, 0.5364, 0.5062], ["O", 0.2652, 0.7581, 0.3138], ["Ti", 0.2435, 0.9039, 0.2787], ["O", 0.0749, 0.1886, 0.1913], ["Sr", 0.0334, 0.8024, 0.9999], ["O", 0.943, 0.784, 0.6231], ["Sr", 0.2224, 0.0048, 0.7174], ["Sr", 0.1038, 0.7439, 0.7342], ["Sr", 0.7783, 0.0083, 0.981], ["Sr", 0.8129, 0.7812, 0.7804], ["O", 0.9999, 0.3657, 0.557], ["O", 0.0656, 0.0935, 0.5981], ["O", 0.0849, 0.5559, 0.1085], ["O", 0.4668, 0.6643, 0.8626], ["Sr", 0.3836, 0.0383, 0.4883], ["Ti", 0.5425, 0.7255, 0.9991], ["O", 0.4249, 0.0887, 0.9933], ["Sr", 0.9622, 0.6009, 0.2562], ["Sr", 0.5551, 0.2466, 0.6435], ["O", 0.8412, 0.8091, 0.978]]}, "structure_after_r2scan": {"lattice_angstrom": [[12.217, -0.072, -0.279], [-0.072, 12.013, -0.037], [-0.279, -0.037, 11.963]], "sites_fractional": [["Sr", 0.0738, 0.2678, 0.7232], ["Sr", 0.1012, 0.5065, 0.912], ["O", 0.3895, 0.9519, 0.2891], ["Sr", 0.8271, 0.5797, 0.9672], ["Sr", 0.08, 0.186, 0.4105], ["O", 0.6593, 0.7443, 0.6259], ["Sr", 0.8819, 0.2545, 0.1894], ["Sr", 0.2154, 0.114, 0.0711], ["O", 0.5112, 0.3978, 0.067], ["O", 0.596, 0.854, 0.9562], ["Sr", 0.5942, 0.2092, 0.0553], ["O", 0.3451, 0.4963, 0.2145], ["Ti", 0.0223, 0.0434, 0.8791], ["Sr", 0.4863, 0.9429, 0.1126], ["O", 0.4979, 0.8899, 0.535], ["O", 0.1832, 0.9064, 0.1398], ["O", 0.9871, 0.0079, 0.0189], ["Sr", 0.5543, 0.4668, 0.8705], ["O", 0.5595, 0.3762, 0.4613], ["O", 0.2033, 0.8478, 0.5812], ["Sr", 0.0386, 0.9128, 0.4933], ["Sr", 0.4727, 0.7689, 0.3555], ["Ti", 0.6418, 0.8895, 0.5873], ["O", 0.8987, 0.0976, 0.8122], ["O", 0.9215, 0.8169, 0.2984], ["O", 0.4325, 0.2828, 0.2661], ["O", 0.0564, 0.5935, 0.4512], ["O", 0.1871, 0.3626, 0.3851], ["Sr", 0.3612, 0.2414, 0.8599], ["O", 0.2238, 0.4786, 0.5648], ["Sr", 0.8935, 0.5055, 0.6875], ["O", 0.759, 0.246, 0.6209], ["Sr", 0.6249, 0.535, 0.1878], ["O", 0.5603, 0.7323, 0.1711], ["Sr", 0.2317, 0.6774, 0.4929], ["Sr", 0.7152, 0.0563, 0.3362], ["Sr", 0.8292, 0.7269, 0.4681], ["Sr", 0.3679, 0.4441, 0.4261], ["O", 0.1686, 0.998, 0.3621], ["Sr", 0.7598, 0.7946, 0.1575], ["O", 0.3488, 0.8604, 0.8034], ["O", 0.8007, 0.5911, 0.1724], ["Sr", 0.5005, 0.0054, 0.8234], ["Sr", 0.8512, 0.0748, 0.6156], ["Sr", 0.4455, 0.7389, 0.6612], ["Sr", 0.9983, 0.9947, 0.2212], ["O", 0.2324, 0.3958, 0.7948], ["O", 0.9785, 0.406, 0.3282], ["O", 0.1973, 0.6948, 0.9278], ["O", 0.5671, 0.2509, 0.8489], ["O", 0.7801, 0.2092, 0.0224], ["O", 0.4346, 0.6294, 0.4883], ["O", 0.7222, 0.4931, 0.7824], ["O", 0.8981, 0.1214, 0.352], ["O", 0.4406, 0.438, 0.6859], ["O", 0.0601, 0.9094, 0.8246], ["Sr", 0.1362, 0.3809, 0.1929], ["Sr", 0.7899, 0.282, 0.8329], ["O", 0.9636, 0.6431, 0.8313], ["O", 0.6786, 0.9987, 0.1497], ["Sr", 0.2568, 0.6628, 0.1333], ["O", 0.6772, 0.9699, 0.7131], ["O", 0.2803, 0.3142, 0.0595], ["O", 0.5488, 0.1415, 0.4391], ["Ti", 0.0756, 0.4424, 0.4527], ["Ti", 0.391, 0.3732, 0.1447], ["Ti", 0.2992, 0.4852, 0.6969], ["O", 0.9636, 0.3835, 0.8325], ["Ti", 0.3318, 0.7342, 0.881], ["Ti", 0.5577, 0.2665, 0.3592], ["O", 0.7372, 0.9191, 0.4814], ["O", 0.3908, 0.7656, 0.0261], ["O", 0.2844, 0.6353, 0.7306], ["O", 0.6353, 0.6054, 0.0008], ["O", 0.3885, 0.1133, 0.6834], ["O", 0.1494, 0.1295, 0.8708], ["O", 0.6832, 0.2686, 0.2839], ["Sr", 0.8139, 0.3494, 0.4562], ["Sr", 0.617, 0.5375, 0.5936], ["O", 0.7825, 0.5371, 0.5075], ["O", 0.2671, 0.7578, 0.3145], ["Ti", 0.2477, 0.9044, 0.2775], ["O", 0.0759, 0.1909, 0.1913], ["Sr", 0.0373, 0.7983, 0.9957], ["O", 0.9328, 0.7991, 0.6177], ["Sr", 0.2178, 0.0008, 0.7139], ["Sr", 0.097, 0.7407, 0.7226], ["Sr", 0.7796, 0.0078, 0.9745], ["Sr", 0.8196, 0.7877, 0.776], ["O", 0.0021, 0.366, 0.5563], ["O", 0.0605, 0.0921, 0.596], ["O", 0.0818, 0.5652, 0.107], ["O", 0.4663, 0.6589, 0.8633], ["Sr", 0.3815, 0.0398, 0.4854], ["Ti", 0.5429, 0.723, 0.9998], ["O", 0.423, 0.0918, 0.9932], ["Sr", 0.9706, 0.6123, 0.2615], ["Sr", 0.5607, 0.2433, 0.6428], ["O", 0.8429, 0.7996, 0.9823]]}, "run_times": ["r²SCAN and HSE06 on the channel's crystal in our DFT code (4 atoms): 11 s on 16 vCPUs (Intel Xeon).", "melt, quench and vibrations of the glass with PET-MAD, 6 runs (99 atoms): 885 to 2,100 s each on 4 vCPUs (AMD EPYC, Intel Xeon).", "r²SCAN relaxation of the glass in our DFT code, 6 runs (99 atoms): 234 to 1,157 s each on 16 vCPUs (AMD EPYC, Intel Xeon).", "levels of the glass in our DFT code, once with HSE06 and twice with dielectric-dependent PBE0, 6 runs (99 atoms): 271 to 431 s each on 16 vCPUs (AMD EPYC).", "melt and quench of the insulator on the channel with PET-MAD, 10 runs (287 atoms): 974 to 1,603 s each on 16 vCPUs (AMD EPYC, Intel Xeon).", "r²SCAN relaxation of the stack in our DFT code, 10 runs (377 atoms): 623 to 3,344 s each on 16 vCPUs (AMD EPYC, Intel Xeon)."]}